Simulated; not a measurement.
{"formula": "FeSb4O12", "space_group": "P1", "property": "electric field gradients and quadrupole couplings", "method": {"name": "r²SCAN+U (U = 2.5 eV on Fe)", "program": "dft", "known_error": "In our tests on 74 crystals, none a known magnet or with a U, 83 quadrupole couplings lay typically 10% from the measured ones, but small ones can be far off, and in four salts with nearly degenerate d orbitals Fe's Mössbauer splittings were mostly 1.6 to 3 times too large."}, "notes": ["The gradients are for atoms at rest. Vzz is the tensor's principal value of largest size. A coupling is the size of eQVzz/h, for the isotope's tabulated quadrupole moment Q (Stone, IAEA, INDC(NDS)-0833, 2021). A site's number counts its element's sites in the structure's order.", "Spin–orbit coupling is left out, which can move the gradients at and beside Sb. In our tests it moved some heavy elements' by next to nothing, and Bi's in Bi₂Se₃ by over half.", "The gradients are those of the magnetic state, whose order, uneven filling of the orbitals or slight distortion can give a site a gradient or an asymmetry that the structure's symmetry forbids. Where it makes a site's atoms differ, the largest is given. An NQR line leaves out the hyperfine field of that order, which would split it.", "The remaining notes are on the crystal's structure and ground state.", "In our tests on oxides, the gap in r²SCAN with a U missed measured ones by 0.5 eV on average, and was about as often too wide as too narrow.", "r²SCAN+U can choose the wrong magnetic order, or give one to a crystal that really has none."], "caution": "Some of these results are doubtful; see the notes after them.", "structure": {"cell": {"a": 5.125, "b": 5.425, "c": 7.436, "alpha": 85.14, "beta": 89.83, "gamma": 88.48}, "sites": [["Fe", "1a", 0.0037, 0.004, 0.0031], ["Sb", "1a", 0.0041, 0.5937, 0.7847], ["Sb", "1a", 0.4927, 0.1238, 0.2956], ["Sb", "1a", 0.5003, 0.1108, 0.7778], ["Sb", "1a", 0.971, 0.5799, 0.3016], ["O", "1a", 0.1048, 0.6335, 0.0491], ["O", "1a", 0.1777, 0.9247, 0.7584], ["O", "1a", 0.1577, 0.2688, 0.3536], ["O", "1a", 0.3061, 0.782, 0.357], ["O", "1a", 0.3251, 0.4282, 0.7287], ["O", "1a", 0.3586, 0.111, 0.041], ["O", "1a", 0.627, 0.0991, 0.5374], ["O", "1a", 0.6531, 0.4361, 0.2262], ["O", "1a", 0.7174, 0.8194, 0.8676], ["O", "1a", 0.806, 0.9233, 0.2258], ["O", "1a", 0.8168, 0.2863, 0.8692], ["O", "1a", 0.8632, 0.6153, 0.5452]], "relaxed_in": "r²SCAN+U (U = 2.5 eV on Fe)", "starting_structure": "a calculated one from the Alexandria database"}, "values": {"sites": {"Fe": {"Vzz_1e21_V_per_m2": 4.29, "asymmetry": 0.57}, "Sb1": {"Vzz_1e21_V_per_m2": 6.74, "asymmetry": 0.65, "Vzz_axis": "towards a neighbouring O", "isotope": "121Sb", "quadrupole_coupling_size_MHz": 88.5, "highest_NQR_line_MHz": 24.8}, "Sb2": {"Vzz_1e21_V_per_m2": 5.11, "asymmetry": 0.32, "Vzz_axis": "towards a neighbouring O", "isotope": "121Sb", "quadrupole_coupling_size_MHz": 67.1, "highest_NQR_line_MHz": 19.7}, "Sb3": {"Vzz_1e21_V_per_m2": 6.95, "asymmetry": 0.89, "Vzz_axis": "towards a neighbouring O", "isotope": "121Sb", "quadrupole_coupling_size_MHz": 91.2, "highest_NQR_line_MHz": 24.5}, "Sb4": {"Vzz_1e21_V_per_m2": -6.25, "asymmetry": 0.66, "Vzz_axis": "towards a neighbouring O", "isotope": "121Sb", "quadrupole_coupling_size_MHz": 82.1, "highest_NQR_line_MHz": 23.0}, "O1": {"Vzz_1e21_V_per_m2": 10.7, "asymmetry": 0.54, "isotope": "17O", "quadrupole_coupling_size_MHz": 6.65, "highest_NQR_line_MHz": 1.9}, "O2": {"Vzz_1e21_V_per_m2": 11.1, "asymmetry": 0.55, "isotope": "17O", "quadrupole_coupling_size_MHz": 6.86, "highest_NQR_line_MHz": 1.95}, "O3": {"Vzz_1e21_V_per_m2": 13.6, "asymmetry": 0.47, "isotope": "17O", "quadrupole_coupling_size_MHz": 8.4, "highest_NQR_line_MHz": 2.42}, "O4": {"Vzz_1e21_V_per_m2": -18.4, "asymmetry": 0.95, "isotope": "17O", "quadrupole_coupling_size_MHz": 11.4, "highest_NQR_line_MHz": 3.03}, "O5": {"Vzz_1e21_V_per_m2": 14.1, "asymmetry": 0.53, "isotope": "17O", "quadrupole_coupling_size_MHz": 8.7, "highest_NQR_line_MHz": 2.49}, "O6": {"Vzz_1e21_V_per_m2": -10.5, "asymmetry": 0.8, "isotope": "17O", "quadrupole_coupling_size_MHz": 6.48, "highest_NQR_line_MHz": 1.77}, "O7": {"Vzz_1e21_V_per_m2": 14.0, "asymmetry": 0.49, "isotope": "17O", "quadrupole_coupling_size_MHz": 8.68, "highest_NQR_line_MHz": 2.5}, "O8": {"Vzz_1e21_V_per_m2": 12.1, "asymmetry": 0.5, "isotope": "17O", "quadrupole_coupling_size_MHz": 7.47, "highest_NQR_line_MHz": 2.15}, "O9": {"Vzz_1e21_V_per_m2": 11.4, "asymmetry": 0.49, "isotope": "17O", "quadrupole_coupling_size_MHz": 7.06, "highest_NQR_line_MHz": 2.03}, "O10": {"Vzz_1e21_V_per_m2": -11.3, "asymmetry": 0.8, "isotope": "17O", "quadrupole_coupling_size_MHz": 6.97, "highest_NQR_line_MHz": 1.9}, "O11": {"Vzz_1e21_V_per_m2": -10.9, "asymmetry": 0.81, "isotope": "17O", "quadrupole_coupling_size_MHz": 6.76, "highest_NQR_line_MHz": 1.85}, "O12": {"Vzz_1e21_V_per_m2": 14.1, "asymmetry": 0.46, "isotope": "17O", "quadrupole_coupling_size_MHz": 8.74, "highest_NQR_line_MHz": 2.52}}}, "ground_state": {"method": "r²SCAN+U", "program": "dft", "energy_above_hull_meV_per_atom": 114, "magnetic_order": "antiferromagnetic"}, "notes_on_the_results": {"notes": ["By Löwdin's projections, Sb1's p orbital along the axis of Vzz holds 0.57 electrons, and the two across it 0.57 each on average; Sb3's p orbital along the axis of Vzz holds 0.57 electrons, and the two across it 0.57 each on average; Sb4's p orbital along the axis of Vzz holds 0.58 electrons, and the two across it 0.57 each on average. These counts move charge from anions to cations, so they compare only between sites with like neighbours, and to about 0.03 electron. In our tests an imbalance of under 0.2 electron followed the gradient poorly.", "Where the asymmetry is near 1, Vzz's sign and axis say little."]}, "run_times": {"this_property": ["r²SCAN+U single point with electric field gradients (34 atoms, 96 k-points, spin-polarised): 1.7 min on 16 vCPUs (AMD EPYC).", "r²SCAN+U single point (34 atoms, 96 k-points, spin-polarised): 1.8 min on 16 vCPUs (AMD EPYC).", "Together these used 56 vCPU-minutes."]}}